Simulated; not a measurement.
{"formula": "K3InCr2Cl9", "space_group": "P-3m1", "property": "orbital make-up of the electronic states", "method": {"name": "r²SCAN+U+rVV10 (U = 1 eV on Cr), with Löwdin's projections of the states", "program": "our DFT code", "known_error": "In our tests on eleven compounds of Cr to Ni, VASP's U, which acts on other orbitals than our DFT code's, gave the d states 1 to 9 points more of the valence edge, in one made the lowest empty state another band's, and moved the d states' centre up by up to 0.4 eV and the anion's p down by up to 0.6 in the five where those were compared, while another choice of orbitals often changes a share by 10 to 60% of itself."}, "notes": ["Our DFT code projects the states on free atoms' orbitals, made orthogonal by Löwdin's method, and our own script averages over energy, so counts and shares are approximate.", "A shell's centre is the mean energy of the middle 80% of its filled states, over all its element's atoms, and its marks are the means around their 10% and 90% points. Its count includes its share of the bonds, so a formally empty shell has one too.", "Energies are from the Fermi level, and states are counted down to −17 eV. A shell may have gaps between its marks, so its centre is a mean and needn't be a level. Weight in a distant band can pull a mark far out, and the centre too.", "The U lowers the filled states of the shell that it acts on and raises the empty ones, so these figures depend on its size.", "Densities of states are of both spins, and are converged to about 5%, except beside narrow peaks and in dips. Those at the Fermi level are averaged over about 0.1 eV, so beside a steep edge they take in its tail.", "The empty d shell of K isn't projected on, though those of Ca, Sr and Ba are. So the other atoms' figures take in part of that weight, and can read up to about a fifth higher than they would beside one of those three.", "The rest of the states lies in shells that aren't named, such as most elements' outer s, or in no orbital, as between the atoms. Most metals' empty p shells aren't projected on, so their neighbours' counts and shares take in part of that weight.", "These states are calculated without spin–orbit coupling, which would split In 5p.", "The remaining notes are on the crystal's structure and ground state.", "r²SCAN+U+rVV10 can choose the wrong magnetic order, or give one to a crystal that really has none."], "caution": "The crystal's structure or ground state is in some doubt; see the notes after the results.", "structure": {"cell": {"a": 7.117, "c": 8.765}, "sites": [["K", "1a", 0, 0, 0], ["K", "2d", "1/3", "2/3", 0.3197], ["In", "1b", 0, 0, 0.5], ["Cr", "2d", "1/3", "2/3", 0.8427], ["Cl", "3e", 0.5, 0, 0], ["Cl", "6i", 0.1719, 0.8281, 0.6759]], "relaxed_in": "r²SCAN+U+rVV10 (U = 1 eV on Cr)", "starting_structure": "a calculated one from the Alexandria database"}, "values": {"filled_shells": {"K 3p": {"electrons_per_atom": 6.0, "centre_eV": -14.82, "lower_mark_eV": -14.9, "upper_mark_eV": -14.8}, "In 5s": {"electrons_per_atom": 1.1, "centre_eV": -4.86, "lower_mark_eV": -8.0, "upper_mark_eV": -0.3}, "In 5p": {"electrons_per_atom": 1.2, "centre_eV": null, "lower_mark_eV": null, "upper_mark_eV": -4.6}, "Cr 3d": {"electrons_per_atom": 4.7, "centre_eV": -2.48, "lower_mark_eV": -5.6, "upper_mark_eV": -0.6}, "Cl 3p": {"electrons_per_atom": 5.6, "centre_eV": -4.58, "lower_mark_eV": -6.2, "upper_mark_eV": -3.4}}, "states_at_the_fermi_level_per_eV_per_atom": 0.079, "mean_states_per_eV_per_atom_in_ranges_from_the_fermi_level": {"−1.5 to 0 eV": 0.13, "−0.3 to 0 eV": 0.16, "0 to 0.3 eV": 0.072, "0 to 1.5 eV": 0.13}, "shares_at_the_fermi_level_percent": {"Cr 3d": 56, "Cl 3p": 21, "In 5s": 12, "In 5p": 1, "the rest": 9}, "states_at_the_fermi_level_per_eV_per_atom_of_its_element": {"In 5s": 0.15, "In 5p": 0.014, "Cr 3d": 0.33, "Cl 3p": 0.028}}, "ground_state": {"method": "r²SCAN+U+rVV10", "program": "our DFT code", "energy_above_hull_meV_per_atom": 75, "magnetic_order": "antiferromagnetic"}, "notes_on_the_results": {"notes": ["Part of In 5p lies far down, among the s bands, which pull its lower mark down to −16.8 eV, and can pull its centre too, which comes out at −9.18 eV, so neither is given as a value.", "Within 1.5 eV of the Fermi level the density of states, per eV and atom and averaged over about 0.1 eV, is highest (0.28) at +0.70 eV. It stays above half of that from +0.53 to +0.97 eV. Unaveraged, it is under 0.002, as in a gap or a very light band, from about −1.66 to −1.11 eV.", "The remaining notes are on the crystal's structure and ground state.", "The crystal's relaxation moved far from the starting structure.", "The electrons with a U may settle in several states, and this is the lowest that a search found in this cell.", "The crystal comes out as a metal with its U, which suits insulators: a U favours moments, and an order of charges or orbitals that would open a gap can be missed."]}, "run_times": {"this_property": ["Our DFT code, r²SCAN+U+rVV10 single point with density of states (30 atoms, 108 k-points, 484-point k-mesh for the density of states, spin-polarised): 4.6 min on 16 vCPUs (Intel Xeon)."]}}